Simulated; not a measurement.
{"formula": "CaCr2Al20", "space_group": "Fd-3m", "property": "surface energy and work function", "of": {"face": "(1 0 0)", "terminations": ["4 Al, with Al at 0.67 Å beneath it as cut", "2 Al, with CaAl4 at 0.70 Å beneath it as cut"]}, "method": {"name": "r²SCAN on a slab", "program": "dft", "known_error": "In our r²SCAN tests on four faces of Fe and Ni, work functions were 0.25 to 1.0 eV too low, and Fe's mean surface energy matched measurement; other magnets' are untested."}, "notes": ["The slab was started in the crystal's magnetic order, and no other was tried at the face.", "The surface stress is rough: in our test on one face of a metal, it went from 0.8 to 1.9 N/m with the mesh and the thickness.", "The moments are sizes, for each element's outermost atoms, however deep those lie. Each is within a sphere whose radius is about 0.4 of its atom's shortest bond, so a change in that bond at the face changes the value by that alone.", "The slab's two sides differ, so its energy and stress are their means, and any pair of numbers is in the order of the terminations.", "The slab is bare and stoichiometric. A learned potential (PET-OMat) chose its cut and starting positions, from which r²SCAN relaxed it, with its middle held. A reconstruction may have been missed, and no other thickness was tried.", "The remaining notes are on the crystal's structure and ground state.", "r²SCAN puts the magnetic metals Cr, Fe and Co too low in energy beside many of their compounds, so one that has been made can seem unstable, most of all where that element is among its competing phases.", "r²SCAN can give a metal moments that are too large, or that the real one lacks, and can choose the wrong order."], "values": {"mean_surface_energy_J_per_m2": 1.08, "work_function_eV": [4.33, 3.97], "mean_tensile_surface_stress_averaged_over_directions_N_per_m": 2.4, "outer_atoms_move_out_from_slab_middle_A": [{"Al": -0.01}, {"Al": 0.01}], "moment_within_spheres_of_topmost_atoms_μB": [{"Cr": 2.45}, {"Cr": 1.53}], "their_moment_within_spheres_in_the_crystal_μB": [{"Cr": 1.71}, {"Cr": 1.71}]}, "structure": {"origin_choice": 2, "cell": {"a": 14.382}, "sites": [["Ca", "8a", 0.125, 0.125, 0.125], ["Cr", "16d", 0.5, 0.5, 0.5], ["Al", "16c", 0, 0, 0], ["Al", "48f", 0.4884, 0.125, 0.125], ["Al", "96g", 0.0584, 0.0584, 0.3262]], "relaxed_in": "r²SCAN", "starting_structure": "a calculated one from the Materials Project", "slab": {"atoms": 92, "thickness_A": 14.4, "surface_cell": {"a": 10.17, "b": 10.17, "gamma": 90.0}}}, "ground_state": {"method": "r²SCAN", "program": "dft", "energy_above_hull_meV_per_atom": 6, "magnetic_order": "ferromagnetic"}, "notes_on_the_results": {"notes": ["The cut breaks 36.7 Al–Al (2.70 to 3.08 Å), 9.7 Ca–Al (3.11 to 3.20 Å) and 5.8 Cr–Al (2.55 to 2.77 Å) bonds per nm², for the two new faces together.", "Another cut of this face gives 1.09 J/m², as the mean of its two sides."]}, "run_times": {"this_property": ["The learned potential PET-OMat, first guess at the structure, which DFT may not use (46 atoms): 10 s on 4 vCPUs (AMD EPYC).", "The learned potential PET-OMat, screening and relaxations of candidate slabs, 5 runs: from 8 s (at most 96 atoms) to 3.4 min (at most 200 atoms, 5 faces) on 16 vCPUs, summing to 8.2 min.", "r²SCAN relaxation in a fixed cell, 7 runs (spin-polarised, cell with vacuum): from 1.7 min (92 atoms, 16 k-points, 4 steps) to 9.0 min (138 atoms, 12 k-points, 5 steps) on 16 vCPUs (AMD EPYC), summing to 28 min.", "r²SCAN single point, 9 runs (spin-polarised): from 2.2 min (92 atoms, 36 k-points, cell with vacuum) to 11 min (138 atoms, 24 k-points, cell with vacuum) on 16 vCPUs (AMD EPYC), summing to 38 min.", "r²SCAN single point (138 atoms, 24 k-points, spin-polarised, cell with vacuum): 5.8 min on 32 vCPUs (AMD EPYC).", "Together these used 23 vCPU-hours.", "These runs were for 7 cuts of its faces together."]}}